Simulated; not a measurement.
{"formula": "Ba2RhF8", "space_group": "C2/m", "property": "relaxed structure and formation energy", "method": {"name": "r²SCAN", "program": "dft", "known_error": "On oxides and halides in our tests, it missed measured formation enthalpies by 0.07 eV per atom and volumes by 1% on average. Its competing phases and elements may have used any of our builds. Put on one zero, their energies agreed within 0.13 meV per atom in nine of ten, but about one magnetic run in fifty ended in another state."}, "notes": ["A learned potential took the relaxation's first steps, and DFT finished it. No distortion of lower symmetry was looked for, except any that an order of spins or orbitals brings, so the crystal may be unstable against one.", "The hull is built from a list of measured and predicted phases of these elements, in the same method. Most of those were relaxed by a learned potential and then loosely by DFT, which in a few left the potential's cell as it was.", "In our tests the cohesive energies of 22 transition metals missed by 0.4 eV per atom on average, and a compound carries its elements' errors in proportion.", "A label such as F1 counts that element's sites, in the structure's order.", "The formation energy is relative to bcc Ba, fcc Rh and F₂ molecules.", "Our list of phases has no other structure of this formula, so none was compared.", "Its gap is called direct or indirect in the zone of the magnetic cell, which is twice as large as the crystal's primitive cell and folds its bands.", "The calculation leaves out spin–orbit coupling, which is strong on Rh, and can change or remove the moments, and with them the order and any gap.", "r²SCAN can choose the wrong magnetic order, or give one to a crystal that really has none."], "caution": "Some of these results are doubtful; see the notes after them.", "structure": {"cell": {"a": 10.653, "b": 7.985, "c": 4.927, "beta": 109.97}, "sites": [["Ba", "4i", 0.3349, 0, 0.639], ["Rh", "2a", 0, 0, 0], ["F", "4i", 0.1084, 0, 0.7682], ["F", "4i", 0.4103, 0, 0.1931], ["F", "8j", 0.1172, 0.1687, 0.2414]], "relaxed_in": "r²SCAN", "before_relaxation": {"source": "a calculated one from the Alexandria database", "space_group": "C2/m", "cell": {"a": 10.797, "b": 8.099, "c": 5.009, "beta": 110.04}, "sites": [["Ba", "4i", 0.3361, 0, 0.6409], ["Rh", "2a", 0, 0, 0], ["F", "4i", 0.109, 0, 0.769], ["F", "4i", 0.4098, 0, 0.1935], ["F", "8j", 0.1184, 0.1683, 0.2448]]}}, "values": {"formation_energy_eV_per_atom": -3.095, "energy_above_hull_meV_per_atom": 52, "cohesive_energy_eV_per_atom": 4.6, "band_gap_eV": 0.47, "gap_is_direct": false, "least_direct_gap_eV": 0.49, "density_g_per_cm3": 4.46, "volume_Å3_per_atom": 17.91, "magnetic_order": "antiferromagnetic", "kind_of_order_is_decided_in_this_method": true, "net_moment_μB_per_formula_unit": 0.0, "dimensions_of_bonding": 3, "is_polar": false, "nearest_neighbours_Å": {"Rh–F": 1.88, "Ba–F": 2.55}, "neighbours": {"Ba": "8 F at 2.55 to 2.82 Å [BaF₈ triangular dodecahedron]", "Rh": "6 F (2 at 1.88 and 4 at 1.94 Å) [RhF₆ octahedron]", "F1": "1 Rh at 1.88 Å and 1 Ba at 2.70 Å", "F2": "3 Ba (1 at 2.55, 1 at 2.57 and 1 at 2.58 Å)", "F3": "1 Rh at 1.94 Å and 2 Ba at 2.72 and 2.82 Å"}, "shortest_distances_of_other_pairs_Å": {"Ba–Rh": 3.87}, "lowest_mixture_of_other_formulas": [{"formula": "BaRhF6", "space_group": "R-3", "share_of_atoms": 0.727, "formation_energy_eV_per_atom": -2.759, "structure_is_by_analogy": true}, {"formula": "BaF2", "space_group": "Fm-3m", "share_of_atoms": 0.273, "formation_energy_eV_per_atom": -4.183, "structure_is_from": "the Materials Project"}], "energy_above_that_mixture_meV_per_atom": 52}, "notes_on_the_results": {"notes": ["Through its 8 F, Ba shares edges with 4 Ba and 1 Rh, and corners with 2 Ba and 3 Rh. Through its 6 F, Rh shares edges with 2 Ba, and corners with 6 Ba.", "Without a U, the gap in r²SCAN of a compound with moments on an open d shell can be several times too narrow."]}, "run_times": {"relaxation_and_ground_state": ["The learned potential PET-MAD, first guess at the structure, which DFT may not use (11 atoms): 13 s on 4 vCPUs (AMD EPYC).", "r²SCAN single point, 6 runs (11 atoms): from 10 s (96 k-points, light settings) to 15 s (96 k-points, spin-polarised, light settings) on 4 vCPUs (AMD EPYC), summing to 76 s.", "r²SCAN single point, 8 runs (spin-polarised): from 8 s (22 atoms, 48 k-points, light settings) to 20 s (22 atoms, 128 k-points) on 16 vCPUs (AMD EPYC), summing to 99 s.", "r²SCAN relaxation (11 atoms, 96 k-points, spin-polarised, 5 steps): 12 s on 16 vCPUs (AMD EPYC).", "r²SCAN single point with band energies, 2 runs (22 atoms, 128 k-points, spin-polarised): 26 s (bands at 41 k-points) and 31 s (bands at 117 k-points) on 16 vCPUs (AMD EPYC).", "Together these used 51 vCPU-minutes."]}}